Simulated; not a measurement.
{"formula": "Li2MoO4", "space_group": "R-3", "property": "sound speeds, the Debye temperature, and rough estimates of the thermal conductivity", "method": {"name": "Christoffel's equation for sound, starting from the crystal as relaxed in vdW-DF-cx", "program": "VASP 6.6.1", "run_in": "vdW-DF-cx", "by_quantity": ["Debye temperature, longitudinal speed of sound, transverse speed of sound: vdW-DF-cx, from the elastic constants"], "in_general": "The elastic constants, from strained cells in the ground state's own method, give the speeds and the Debye temperature. Cahill's model gives the conductivity of a glass, and Slack's formula a rough one for the crystal, with no scattering calculated and the anharmonicity guessed from Poisson's ratio. In our test on 51 measured crystals, with r²SCAN's elastic constants, Slack's was typically off by a factor of 2.6, either way. The ground state's own program gives the stresses. Our own scripts fit the elastic constants to them, and apply the published formulas."}, "caution": "Some of these results are doubtful; see the notes after them.", "structure": {"cell": {"a": 14.429, "c": 9.636}, "sites": [["Li", "18f", 0.0196, 0.2119, 0.4144], ["Li", "18f", 0.0228, 0.2134, 0.0847], ["Mo", "18f", 0.0193, 0.2149, 0.7496], ["O", "18f", 0.0018, 0.3279, 0.7487], ["O", "18f", 0.0873, 0.2135, 0.5966], ["O", "18f", 0.0886, 0.2143, 0.9021], ["O", "18f", 0.0994, 0.2095, 0.25]], "relaxed_in": "vdW-DF-cx", "starting_structure": "a measured one from the Crystallography Open Database"}, "values": {"longitudinal_sound_speed_of_a_polycrystal_in_km/s": 4.57, "shear_sound_speed_of_a_polycrystal_in_km/s": 2.27, "Debye_mean_of_the_sound_speeds_in_km/s": 2.51, "highest_sound_speed_in_any_direction_in_km/s": 5.31, "lowest_sound_speed_in_any_direction_in_km/s": 1.95, "acoustic_impedance_of_a_polycrystal_in_MRayl": 13.7, "Debye_temperature_from_the_elastic_constants_in_K": 311, "least_lattice_thermal_conductivity_at_300_K_by_Cahill's_model_in_W/(m_K)": 0.81, "lattice_thermal_conductivity_at_300_K_by_Slack's_formula_in_W/(m_K)": 0.4}, "notes_on_the_results": {"notes": ["Sound, from the elastic constants by VASP's vdW-DF-cx: in a polycrystal 4.57 km/s lengthwise and 2.27 in shear, from a bulk modulus of 41.9 GPa, a shear modulus of 15.4 GPa and a density of 2.99 g/cm³. Its acoustic impedance is 13.7 MRayl.", "The three waves' speeds in km/s are 4.51, 2.24 and 1.96 along a; 5.31, 2.24 and 2.24 along c. Over all directions they range from 1.95 to 5.31.", "Debye temperature: 311 K, from a mean speed of 2.51 km/s, which is over the single crystal's directions and weights the slowest waves most.", "Cahill's model gives 0.81 W/(m K) at 300 K for the conductivity that its lattice would have as a glass, which is roughly the least that it could have.", "Slack's formula gives 0.37 W/(m K) at 300 K, for 42 atoms in the primitive cell and a Grüneisen parameter of 2.02, which is only guessed from Poisson's ratio, 0.34. No scattering of phonons was calculated. That is under the value for a glass, so one of the two estimates has failed here."]}, "run_times": {"this_calculation": ["The learned potential PET-OMat, finite-difference Hessian to precondition DFT's relaxation, 5 runs (42 atoms): 16 to 22 s each on 4 vCPUs (AMD EPYC), summing to 1.7 min.", "VASP, vdW-DF-cx relaxation in a fixed cell for the elastic constants, 5 runs (42 atoms, 32 k-points): from 6.7 min (2 steps) to 37 min (4 steps) on 32 vCPUs (AMD EPYC), summing to 1.7 h.", "Together these used 54 vCPU-hours."]}}